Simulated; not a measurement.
{"formula": "TiCo2Ni6", "space_group": "C2/m", "property": "electric field gradients and quadrupole couplings", "method": {"name": "r²SCAN", "program": "our DFT code", "known_error": "In our tests on 74 crystals, none a known magnet or with a U, 83 quadrupole couplings lay typically 10% from the measured ones, but small ones can be far off, and in four salts with nearly degenerate d orbitals Fe's Mössbauer splittings were mostly 1.6 to 3 times too large."}, "notes": ["The gradients are for atoms at rest. Vzz is the tensor's principal value of largest size. A coupling is the size of eQVzz/h, for the isotope's tabulated quadrupole moment Q (Stone, IAEA, INDC(NDS)-0833, 2021). A site's number counts its element's sites in the structure's order.", "The gradients are those of the magnetic state, whose order, uneven filling of the orbitals or slight distortion can give a site a gradient or an asymmetry that the structure's symmetry forbids. Where it makes a site's atoms differ, the largest is given. An NQR line leaves out the hyperfine field of that order, which would split it.", "The remaining notes are on the crystal's structure and ground state.", "r²SCAN puts the magnetic metals Cr, Fe and Co too low in energy beside many of their compounds, so one that has been made can seem unstable, most of all where that element is among its competing phases.", "r²SCAN can give a metal moments that are too large, or that the real one lacks, and can choose the wrong order."], "caution": "Some of these results are doubtful; see the notes after them.", "values": {"sites": {"Ti": {"Vzz_1e21_V_per_m2": -0.47, "asymmetry": 0.24, "isotope": "49Ti", "quadrupole_coupling_size_MHz": 2.8, "highest_NQR_line_MHz": 0.596}, "Co": {"Vzz_1e21_V_per_m2": -2.54, "asymmetry": 0.57, "Vzz_axis": "at 83° to its shortest bond (to Ni)", "isotope": "59Co", "quadrupole_coupling_size_MHz": 25.8, "highest_NQR_line_MHz": 5.35}, "Ni1": {"Vzz_1e21_V_per_m2": 0.96, "asymmetry": 0.55, "isotope": "61Ni", "quadrupole_coupling_size_MHz": 3.77, "highest_NQR_line_MHz": 1.98}, "Ni2": {"Vzz_1e21_V_per_m2": -1.11, "asymmetry": 0.2, "isotope": "61Ni", "quadrupole_coupling_size_MHz": 4.35, "highest_NQR_line_MHz": 2.19}, "Ni3": {"Vzz_1e21_V_per_m2": 1.28, "asymmetry": 0.66, "isotope": "61Ni", "quadrupole_coupling_size_MHz": 5.02, "highest_NQR_line_MHz": 2.68}}}, "structure": {"cell": {"a": 7.988, "b": 3.497, "c": 7.55, "beta": 109.14}, "sites": [["Ti", "2a", 0, 0, 0], ["Co", "4i", 0.3226, 0, 0.7654], ["Ni", "4i", 0.0018, 0, 0.3352], ["Ni", "4i", 0.3354, 0, 0.1154], ["Ni", "4i", 0.3355, 0, 0.4471]], "relaxed_in": "r²SCAN", "starting_structure": "a calculated one from the Alexandria database"}, "ground_state": {"method": "r²SCAN", "program": "our DFT code", "energy_above_hull_meV_per_atom": 110, "magnetic_order": "ferromagnetic"}, "notes_on_the_results": {"notes": ["By Löwdin's projections, Co's d orbitals hold 7.75 electrons, and dxy + dx²−y² − (dxz + dyz)/2 − dz² is −0.04, with z along the axis of Vzz. These counts move charge from anions to cations, so they compare only between sites with like neighbours, and to about 0.03 electron. A positive imbalance makes Vzz more positive, but uneven p orbitals, which aren't counted, often outweigh it.", "The gradient at Ni1, Ni2 and Ni3 is less sure than the known error says. In our repeats of gradients over 0.3 × 10²¹ V/m² that passed our other checks, our DFT code's and VASP's sizes differed by over a quarter at 17 of 48 sites of Ni and 12 of 44 of Ir, against 4% of all others.", "At Ti, Ni1, Ni2 and Ni3, a coarser mesh of k-points may change the gradient by up to a quarter, or by 0.04 × 10²¹ V/m² where it is small."]}, "run_times": {"this_property": ["Our DFT code, r²SCAN single point with electric field gradients, 2 runs (9 atoms, spin-polarised): 2.4 min (1,944 k-points) and 6.2 min (4,200 k-points) on 16 vCPUs (Intel Xeon).", "Our DFT code, r²SCAN single point (9 atoms, 1,152 k-points, spin-polarised): 2.3 min on 16 vCPUs (Intel Xeon).", "Together these used 2.9 vCPU-hours."]}}